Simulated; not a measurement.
{"formula": "V2Ni9Ge", "space_group": "P4/mmm", "property": "electric field gradients and quadrupole couplings", "method": {"name": "r²SCAN", "program": "our DFT code", "known_error": "In our tests on 74 crystals, none a known magnet or with a U, 83 quadrupole couplings lay typically 10% from the measured ones, but small ones can be far off, and in four salts with nearly degenerate d orbitals Fe's Mössbauer splittings were mostly 1.6 to 3 times too large."}, "notes": ["The gradients are for atoms at rest. Vzz is the tensor's principal value of largest size. A coupling is the size of eQVzz/h, for the isotope's tabulated quadrupole moment Q (Stone, IAEA, INDC(NDS)-0833, 2021). A site's number counts its element's sites in the structure's order.", "The gradient at Ni1, Ni2, Ni3 and Ni4 is less sure than the known error says. In our repeats of gradients over 0.3 × 10²¹ V/m² that passed our other checks, our DFT code's and VASP's sizes differed by over a quarter at 17 of 48 sites of Ni and 12 of 44 of Ir, against 4% of all others.", "The gradients are those of the magnetic state, whose order, uneven filling of the orbitals or slight distortion can give a site a gradient or an asymmetry that the structure's symmetry forbids. Where it makes a site's atoms differ, the largest is given. An NQR line leaves out the hyperfine field of that order, which would split it.", "The remaining notes are on the crystal's structure and ground state.", "r²SCAN can give a metal moments that are too large, or that the real one lacks, and can choose the wrong order."], "caution": "Some of these results are doubtful; see the notes after them.", "values": {"sites": {"V": {"Vzz_1e21_V_per_m2": 1.0, "asymmetry": 0.0, "Vzz_axis": "along c", "isotope": "51V", "quadrupole_coupling_size_MHz": 1.26, "highest_NQR_line_MHz": 0.27}, "Ni1": {"Vzz_1e21_V_per_m2": -4.6, "asymmetry": 0.0, "isotope": "61Ni", "quadrupole_coupling_size_MHz": 18.0, "highest_NQR_line_MHz": 9.01}, "Ni2": {"Vzz_1e21_V_per_m2": -3.25, "asymmetry": 0.01, "isotope": "61Ni", "quadrupole_coupling_size_MHz": 12.7, "highest_NQR_line_MHz": 6.36}, "Ni3": {"Vzz_1e21_V_per_m2": -3.58, "asymmetry": 0.0, "isotope": "61Ni", "quadrupole_coupling_size_MHz": 14.0, "highest_NQR_line_MHz": 7.01}, "Ni4": {"Vzz_1e21_V_per_m2": -4.07, "asymmetry": 0.3, "isotope": "61Ni", "quadrupole_coupling_size_MHz": 15.9, "highest_NQR_line_MHz": 8.09}, "Ge": {"Vzz_1e21_V_per_m2": 0.88, "asymmetry": 0.0, "isotope": "73Ge", "quadrupole_coupling_size_MHz": 4.18, "highest_NQR_line_MHz": 0.697}}}, "structure": {"cell": {"a": 3.524, "c": 10.594}, "sites": [["V", "2g", 0, 0, 0.3321], ["Ni", "1c", 0.5, 0.5, 0], ["Ni", "2e", 0, 0.5, 0.5], ["Ni", "2h", 0.5, 0.5, 0.3344], ["Ni", "4i", 0, 0.5, 0.17], ["Ge", "1a", 0, 0, 0]], "relaxed_in": "r²SCAN", "starting_structure": "a calculated one from the Alexandria database"}, "ground_state": {"method": "r²SCAN", "program": "our DFT code", "energy_above_hull_meV_per_atom": 30, "magnetic_order": "antiferromagnetic", "kind_of_order_is_decided_in_this_method": false}, "notes_on_the_results": {"notes": ["By Löwdin's projections, V's d orbitals hold 3.95 electrons, and dxy + dx²−y² − (dxz + dyz)/2 − dz² is +0.07, with z along the axis of Vzz. These counts move charge from anions to cations, so they compare only between sites with like neighbours, and to about 0.03 electron. A positive imbalance makes Vzz more positive, but uneven p orbitals, which aren't counted, often outweigh it.", "At Ni1, Ni2, Ni3, Ni4 and Ge, a coarser mesh of k-points may change the gradient by up to a quarter, or by 0.04 × 10²¹ V/m² where it is small.", "The remaining notes are on the crystal's structure and ground state.", "The magnetic order is undecided, since the lowest states are too close to rank with confidence."]}, "run_times": {"this_property": ["Our DFT code, r²SCAN single point with electric field gradients, 2 runs (24 atoms, spin-polarised): 59 s (392 k-points) and 72 s (800 k-points) on 16 vCPUs.", "Our DFT code, r²SCAN single point (24 atoms, 400 k-points, spin-polarised): 54 s on 16 vCPUs (AMD EPYC).", "Together these used 49 vCPU-minutes."]}}